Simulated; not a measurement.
{"formula": "Na3Ca3AlP4", "space_group": "P6_3mc", "property": "lattice thermal conductivity", "of": {"temperature_K": 300}, "method": {"name": "the phonons' Boltzmann equation with three-phonon, four-phonon and isotope scattering, and wave-like tunnelling between branches, on forces from r²SCAN", "program": "The DFT code, phono3py 4.13 and FourPhonon 1.3, with our own scripts for the force constants", "known_error": "In our test of r²SCAN near 300 K on 44 crystals that are bonded in three dimensions, it lay typically 13% above single crystals' measured values and 50% above polycrystals', and one in ten was off by a factor of 2."}, "notes": ["The conductivity is a mean over directions, for the perfect lattice as it is at 0 K, whether or not that survives to this temperature.", "The force constants were fitted to the forces in 64 randomly displaced supercells, with Born charges found by perturbation theory with r²SCAN.", "The strongest bonds set the cubic forces' share, which says little of a loosely held atom.", "The carriers' medians are weighted by the heat that each mode carries, and that of the free path needn't be the product of the other two. These medians follow whichever modes still carry the heat, so more scattering can raise them.", "Branches are counted from the lowest at each wavevector.", "The phonons' mesh has 343 wavevectors, and a listed mode's share of the heat is that of all its equivalent wavevectors together. The modes nearest Γ also stand for the longer waves that the mesh misses, so their shares, and those of the lowest frequencies, depend on the mesh.", "Tunnelling between branches is in the conductivity, and is left out of the shares of the heat and of the medians.", "An element's sites are numbered in the order in which the structure lists them.", "Wavevectors q are in the reciprocal axes of the conventional cell.", "The remaining notes are on the crystal's structure and ground state.", "The gap in r²SCAN is typically 20 to 30% too narrow, by our tests."], "values": {"conductivity_W_per_m_K": 1.9, "conductivity_by_axis_W_per_m_K": {"a": 1.8, "b": 1.8, "c": 2.1}, "isotopically_pure_conductivity_W_per_m_K": 1.9, "conductivity_in_100_nm_grains_W_per_m_K": 1.4, "conductivity_by_axis_within_one_100_nm_grain_W_per_m_K": {"a": 1.4, "b": 1.4, "c": 1.5}, "frequency_below_which_heat_is_carried_in_100_nm_grains_cm-1": {"50%": 53, "90%": 198}, "percent_of_heat_by_the_lowest_three_branches_in_100_nm_grains": 70, "lattice_thermal_diffusivity_mm2_per_s": 1.2, "isochoric_heat_capacity_MJ_per_m3_K": 1.64, "heat_carriers": {"median_free_path_nm": 31, "median_speed_km_per_s": 3.2, "median_lifetime_ps": 10.0, "percent_of_heat_capacity_that_carries_half_the_heat": 0.37}, "frequency_below_which_heat_is_carried_cm-1": {"50%": 49, "90%": 168}, "percent_of_heat_by_frequency_cm-1": {"0 to 25": 14, "25 to 50": 38, "50 to 75": 27, "75 to 100": 3, "100 to 125": 2, "125 to 150": 3, "150 to 175": 3, "175 to 200": 2, "200 to 225": 2, "225 to 250": 2, "over 250": 3}, "percent_of_heat_by_branch": {"1": 24, "2": 26, "3": 30, "4": 1, "5": 1, "6": 0, "7 to 66": 19}, "modes_that_carry_the_most_heat": [{"branch": 3, "at": "q = (1/7, 0, 1/7)", "equivalent_wavevectors": 12, "frequency_cm-1": 53, "speed_km_per_s": 5.4, "lifetime_ps": 11, "percent_of_heat": 9.7}, {"branch": 3, "at": "q = (1/7, 0, 0)", "equivalent_wavevectors": 6, "frequency_cm-1": 36, "speed_km_per_s": 5.8, "lifetime_ps": 14, "percent_of_heat": 7.5}, {"branch": 1, "at": "q = (1/7, 0, 0)", "equivalent_wavevectors": 6, "frequency_cm-1": 20, "speed_km_per_s": 3.2, "lifetime_ps": 39, "percent_of_heat": 6.3}, {"branch": 3, "at": "q = (0, 0, 1/7)", "equivalent_wavevectors": 2, "frequency_cm-1": 44, "speed_km_per_s": 6.3, "lifetime_ps": 23, "percent_of_heat": 6.2}, {"branch": 2, "at": "q = (1/7, 0, 1/7)", "equivalent_wavevectors": 12, "frequency_cm-1": 34, "speed_km_per_s": 3.6, "lifetime_ps": 15, "percent_of_heat": 5.9}, {"branch": 1, "at": "q = (1/7, 0, 1/7)", "equivalent_wavevectors": 12, "frequency_cm-1": 30, "speed_km_per_s": 3.1, "lifetime_ps": 13, "percent_of_heat": 3.9}, {"branch": 2, "at": "q = (1/7, 0, 0)", "equivalent_wavevectors": 6, "frequency_cm-1": 20, "speed_km_per_s": 3.2, "lifetime_ps": 21, "percent_of_heat": 3.4}, {"branch": 2, "at": "q = (1/7, 1/7, 1/7)", "equivalent_wavevectors": 12, "frequency_cm-1": 45, "speed_km_per_s": 3.3, "lifetime_ps": 10, "percent_of_heat": 2.6}], "heat_capacity_weighted_anharmonic_linewidth_percent_of_frequency": 2.7, "cubic_forces_at_classical_thermal_displacements_percent_of_harmonic": 20, "four_phonon_percent_of_heat_carrying_phonons_scattering": 7, "tunnelling_percent_of_conductivity": 20}, "structure": {"cell": {"a": 9.158, "c": 7.025}, "sites": [["Na", "6c", 0.1357, 0.8643, 0], ["Ca", "6c", 0.474, 0.526, 0.3301], ["Al", "2b", "1/3", "2/3", 0.7096], ["P", "2b", "1/3", "2/3", 0.0546], ["P", "6c", 0.1919, 0.8081, 0.603]], "relaxed_in": "r²SCAN", "starting_structure": "a measured one from the Crystallography Open Database"}, "ground_state": {"method": "r²SCAN", "program": "dft", "energy_above_hull_meV_per_atom": 0, "magnetic_order": "none"}, "notes_on_the_results": {"notes": ["The conductivity would be 7% higher without four-phonon scattering, and unchanged in the relaxation-time approximation.", "Our own correction for the longest sound waves, which phono3py's mesh samples poorly, gives 16% of the conductivity.", "The grains' walls are taken to scatter every phonon. The conductivity in grains includes 0.38 W/(m K) of tunnelling, which was calculated again with the walls' scattering added to the modes' widths. The values by axis within one grain include tunnelling.", "Tunnelling isn't calculated again for the mean values without four-phonon scattering and with one isotope of each element, but is held at 0.38 W/(m K).", "By the fitted force constants, the lowest optical mode at Γ is 91 cm⁻¹, with 51% of its kinetic energy on Ca, 26% on Na and 23% on P (16% on P1); and the lowest mode of the waves that double the cell, at M, is 54 cm⁻¹, moving the atoms mostly along c, with 38% of its kinetic energy on Ca, 30% on P (22% on P2) and 26% on Na. A mode can be low because its atoms are heavy, so these shares needn't show which atom is held most loosely.", "A separate calculation of its harmonic spectrum, by frozen waves, found no imaginary mode at its own wavevectors."]}, "run_times": {"this_property": ["Drawing of randomly displaced supercells: 2 s on 4 vCPUs (AMD EPYC).", "r²SCAN single point, 68 runs: from 10 s (88 atoms, 2 k-points) to 46 s (110 atoms, 2×2×2 k-mesh) on 16 vCPUs, summing to 20 min.", "r²SCAN DFPT permittivity and Born charges with their ground state (22 atoms, 36 k-points, further k-points of its own for the field's response): 50 s on 16 vCPUs (AMD EPYC).", "phono3py and FourPhonon, phonon Boltzmann transport with three-phonon scattering and randomly sampled four-phonon processes, after a fit of force constants to given forces (22 atoms, 343 three-phonon q-points): 3.6 min on 16 vCPUs (AMD EPYC).", "Together these used 6.5 vCPU-hours."]}}